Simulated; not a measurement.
{"material": "amorphous Y₀.₇Ta₀.₃O₁.₃₁N₀.₃₃ on monolayer MoS₂", "family": "amorphous insulators on monolayer channels", "design": {"channel": "MoS2", "host": "Y", "guest": "Ta", "share": 0.3, "nitrogen": 0.2}, "what": "one periodic stack of amorphous Y₀.₇Ta₀.₃O₁.₃₁N₀.₃₃ and monolayer MoS₂, with two interfaces", "formula": "Mo12Ta12Y28H8N14O55S24", "method": "A stack is periodic, with one perfect trigonal prismatic sheet of 12 formula units between the two faces of a film of the insulator. The film was melted and quenched alone by the learned potential PET-MAD, with every mass set to 25 u, and four hydrogens on each face, which extra anions balance (two H₂O in an oxide). Restraints kept it within 21 Å, the anions apart, and each hydrogen on an anion near its face. That potential, with D3's dispersion, laid the sheet on the film and set the stack's height. Then r²SCAN+rVV10 relaxed its atoms for up to about eight steps at Γ, and r²SCAN at one other k-point lined up the sheet and the film's middle by the potentials at their atoms. The insulator's edges are medians over 6 cells of the glass alone, which PET-MAD quenched and r²SCAN relaxed. They are from PBE0 with 1/ε∞ of exact exchange, in one snapshot of PET-MAD's zero-point and 300 K vibrations. The sheet is cut from the 2H crystal, as r²SCAN+rVV10 relaxes that. Its edges are the free sheet's in HSE06, each moved as spin–orbit coupling moves r²SCAN's. The code is our DFT code, but for the crystal, the spin–orbit shifts and the glass's ε∞, which are VASP's.", "check_against_measurements": {"summary": "This method failed its check, against 20 barriers for holes by photoemission on MoS₂ and WS₂ of one or more layers. A change of insulator was 1.31 eV off (root mean square), where 0.5 was allowed and predicting no change gives 1.28. The values were 1.0 eV off, and the worst, one each of TiO₂ and ZnO, 2.5 eV. Three changes of channel on silica were 0.95 eV off, against 0.57. Six conduction edges by internal photoemission were from 0.4 eV too low to 1.4 eV too high. These figures are from before hydrogen was tethered to the anions in the melt. The channel's gap, which the barrier for electrons subtracts, is unchecked, as are the density, the permittivity and the bonds.", "properties": {}}, "caveats": ["The barriers rest on the dipoles of the film's faces, which the potential and the assumed amount of hydrogen set, and the standard errors leave that out. The potential feels no long-range field, and nothing keeps a film unpolarised. So a stack's barriers are for the film's middle, between faces whose own can differ by 2 eV. An insulator that is grown on a sheet may meet it quite differently, and its screening of the sheet's gap isn't included.", "A stack has a gap if r²SCAN gives it over 0.3 eV at its one k-point. The others are averaged in, and the mean is unsound if they are the majority.", "By our own rule, a cell is partly crystallised if its cations' strongest Bragg peak is over half a perfect crystal's. Glassy ones have 0.15 to 0.4 of it, and some lie between.", "The hybrid's gaps of these glasses can miss those of real films by about 2 eV either way. Silica's is 9.9 eV against a measured 8.9 (Afanas'ev and Stesmans, 2000).", "The quick quench leaves defects in some films, such as molecules of water, or silicon with under four anions."], "this_stack": {"electron_barrier_ev": 3.109, "hole_barrier_ev": -0.278, "r2scan_gap_at_one_k_point_ev": 0.681}, "mean_of_all_stacks": {"electron_barrier_ev": 3.009, "hole_barrier_ev": -0.177, "percent_with_a_gap": 86.667}, "partly_crystallised": false, "strongest_bragg_peak_of_the_cations": 0.365, "closest_pair_across_without_hydrogen": {"atoms": "S–O", "angstrom": 3.14}, "hydrogens_on_no_anion": 0, "oxygens_with_two_or_more_hydrogens": 0, "quench_ps": 13.8, "structure_from_learned_potential": {"lattice_angstrom": [[11.0, 0.0, 0.0], [-5.5, 9.526, 0.0], [0.0, 0.0, 24.949]], "sites_fractional": [["Mo", 0.1648, 0.6662, 0.0676], ["S", 0.831, 0.3323, 0.0052], ["S", 0.8312, 0.3329, 0.129], ["Mo", 0.3307, 0.9997, 0.0684], ["S", 0.9987, 0.6668, 0.0046], ["S", 0.9974, 0.666, 0.1291], ["Mo", 0.1643, 0.1654, 0.0681], ["S", 0.83, 0.8327, 0.0051], ["S", 0.8313, 0.8332, 0.13], ["Mo", 0.3304, 0.4986, 0.0684], ["S", 0.9979, 0.165, 0.0055], ["S", 0.9974, 0.1658, 0.1306], ["Mo", 0.4977, 0.8337, 0.069], ["S", 0.1647, 0.4984, 0.006], ["S", 0.1644, 0.4998, 0.1301], ["Mo", 0.4977, 0.3325, 0.068], ["S", 0.165, 0.9998, 0.0055], ["S", 0.1633, 0.9987, 0.1303], ["Mo", 0.6641, 0.666, 0.0681], ["S", 0.3308, 0.3323, 0.0059], ["S", 0.3309, 0.3322, 0.1304], ["Mo", 0.8308, 0.9992, 0.068], ["S", 0.4958, 0.667, 0.007], ["S", 0.4972, 0.6659, 0.1308], ["Mo", 0.6633, 0.1653, 0.0676], ["S", 0.3329, 0.8353, 0.007], ["S", 0.33, 0.8328, 0.1308], ["Mo", 0.8311, 0.5, 0.067], ["S", 0.4968, 0.1657, 0.0056], ["S", 0.4979, 0.1664, 0.1304], ["Mo", 0.9975, 0.8328, 0.0672], ["S", 0.6636, 0.4994, 0.0053], ["S", 0.6654, 0.4996, 0.1302], ["Mo", 0.9984, 0.3322, 0.0677], ["S", 0.6637, 0.9986, 0.0061], ["S", 0.6655, 0.0011, 0.1308], ["O", 0.42, 0.7007, 0.6672], ["Y", 0.1018, 0.124, 0.3919], ["O", 0.3349, 0.4931, 0.5791], ["O", 0.0577, 0.2718, 0.3457], ["O", 0.7769, 0.7403, 0.3331], ["Y", 0.1638, 0.7689, 0.5354], ["Y", 0.3879, 0.3838, 0.7555], ["O", 0.6223, 0.5968, 0.2602], ["O", 0.0352, 0.3524, 0.5602], ["Y", 0.8669, 0.7449, 0.5764], ["Ta", 0.774, 0.9057, 0.3437], ["O", 0.6854, 0.6005, 0.4255], ["O", 0.9626, 0.8202, 0.8467], ["O", 0.313, 0.0014, 0.4897], ["Y", 0.522, 0.0704, 0.5396], ["O", 0.3543, 0.4684, 0.302], ["O", 0.8581, 0.2489, 0.7574], ["O", 0.2326, 0.2052, 0.6102], ["O", 0.6195, 0.415, 0.3389], ["Y", 0.1408, 0.0638, 0.5387], ["O", 0.3244, 0.1913, 0.4046], ["N", 0.2349, 0.6694, 0.8899], ["Ta", 0.5438, 0.4722, 0.4762], ["N", 0.5775, 0.8317, 0.4917], ["N", 0.4211, 0.5367, 0.4392], ["O", 0.2747, 0.6503, 0.4939], ["O", 0.9999, 0.4772, 0.8039], ["N", 0.5051, 0.1012, 0.365], ["Ta", 0.7943, 0.3854, 0.7771], ["O", 0.5345, 0.6015, 0.7799], ["Ta", 0.6397, 0.2929, 0.3839], ["O", 0.8534, 0.6454, 0.657], ["Y", 0.4166, 0.0447, 0.7873], ["O", 0.6086, 0.3369, 0.4544], ["Ta", 0.7926, 0.9818, 0.627], ["O", 0.2451, 0.4653, 0.8059], ["O", 0.6836, 0.9775, 0.6914], ["Y", 0.8059, 0.0302, 0.4933], ["O", 0.7638, 0.3561, 0.2507], ["O", 0.0112, 0.7501, 0.2549], ["N", 0.6257, 0.2638, 0.8173], ["O", 0.9411, 0.6182, 0.3519], ["Y", 0.2578, 0.0437, 0.6651], ["N", 0.8417, 0.8485, 0.7453], ["N", 0.6978, 0.0122, 0.3078], ["O", 0.9448, 0.5676, 0.4547], ["O", 0.749, 0.3073, 0.5943], ["O", 0.3696, 0.8583, 0.574], ["Y", 0.2859, 0.765, 0.7045], ["Y", 0.7979, 0.5662, 0.2802], ["Y", 0.7979, 0.0264, 0.7678], ["O", 0.9617, 0.0098, 0.3074], ["Y", 0.8971, 0.4709, 0.6448], ["O", 0.9101, 0.9868, 0.5605], ["Y", 0.7374, 0.72, 0.8303], ["Y", 0.4691, 0.7292, 0.5813], ["O", 0.6508, 0.8711, 0.8225], ["O", 0.7218, 0.1663, 0.4881], ["Y", 0.1103, 0.731, 0.8295], ["O", 0.9589, 0.1235, 0.6592], ["O", 0.0295, 0.3852, 0.4499], ["O", 0.7219, 0.3459, 0.706], ["O", 0.4941, 0.4634, 0.6798], ["Y", 0.8588, 0.2389, 0.2859], ["Y", 0.4212, 0.6814, 0.8349], ["O", 0.1173, 0.8975, 0.5978], ["N", 0.7021, 0.7817, 0.619], ["O", 0.4597, 0.1632, 0.6059], ["N", 0.1663, 0.5784, 0.3558], ["N", 0.1419, 0.9153, 0.3837], ["O", 0.5545, 0.6136, 0.8868], ["Y", 0.1518, 0.7666, 0.3215], ["O", 0.9715, 0.5932, 0.5687], ["N", 0.821, 0.3246, 0.3645], ["O", 0.0785, 0.1629, 0.4737], ["O", 0.3794, 0.3222, 0.5101], ["Y", 0.8764, 0.3814, 0.5208], ["Ta", 0.9895, 0.481, 0.3982], ["Y", 0.5967, 0.6948, 0.699], ["Ta", 0.0756, 0.3599, 0.7667], ["O", 0.5644, 0.7894, 0.3686], ["O", 0.0255, 0.1742, 0.7969], ["O", 0.8582, 0.9637, 0.4105], ["Y", 0.4572, 0.3744, 0.6], ["O", 0.1947, 0.332, 0.7171], ["O", 0.0659, 0.4667, 0.694], ["O", 0.0607, 0.4035, 0.253], ["Ta", 0.5086, 0.9336, 0.3394], ["Y", 0.2115, 0.406, 0.502], ["O", 0.244, 0.9641, 0.8399], ["N", 0.8312, 0.582, 0.7791], ["O", 0.302, 0.1507, 0.7526], ["Y", 0.9121, 0.7376, 0.4218], ["Y", 0.1354, 0.3364, 0.6347], ["Ta", 0.9133, 0.7294, 0.7258], ["Y", 0.0963, 0.009, 0.7986], ["Ta", 0.3227, 0.0233, 0.4137], ["N", 0.112, 0.8349, 0.7336], ["Y", 0.5429, 0.5682, 0.3502], ["Ta", 0.4312, 0.7213, 0.4469], ["O", 0.3309, 0.7899, 0.7875], ["O", 0.0013, 0.8312, 0.499], ["O", 0.3724, 0.8581, 0.2892], ["Ta", 0.1774, 0.4414, 0.3114], ["Y", 0.6158, 0.1389, 0.6616], ["O", 0.3804, 0.854, 0.4047], ["O", 0.638, 0.5501, 0.54], ["N", 0.4152, 0.9963, 0.7002], ["O", 0.6722, 0.0244, 0.5862], ["H", 0.5505, 0.5416, 0.2344], ["H", 0.7481, 0.3391, 0.2124], ["H", 0.0362, 0.7738, 0.2176], ["H", 0.9848, 0.9501, 0.2862], ["H", 0.5529, 0.6044, 0.9251], ["H", 0.6184, 0.2665, 0.858], ["H", 0.1767, 0.5712, 0.9056], ["H", 0.2659, 0.7359, 0.9219]]}, "structure_after_r2scan": {"lattice_angstrom": [[11.0, 0.0, 0.0], [-5.5, 9.526, 0.0], [0.0, 0.0, 24.949]], "sites_fractional": [["Mo", 0.2324, 0.6767, 0.0742], ["S", 0.8986, 0.3433, 0.0113], ["S", 0.899, 0.3434, 0.1361], ["Mo", 0.3974, 0.0095, 0.0747], ["S", 0.0647, 0.6772, 0.0119], ["S", 0.0653, 0.6757, 0.1362], ["Mo", 0.2315, 0.1764, 0.0749], ["S", 0.8975, 0.8434, 0.0122], ["S", 0.8988, 0.8443, 0.1378], ["Mo", 0.3981, 0.5101, 0.0754], ["S", 0.0651, 0.1761, 0.0121], ["S", 0.0652, 0.1775, 0.1374], ["Mo", 0.5652, 0.8443, 0.0756], ["S", 0.2329, 0.5102, 0.0118], ["S", 0.2312, 0.5102, 0.1374], ["Mo", 0.565, 0.344, 0.0748], ["S", 0.2313, 0.0101, 0.0119], ["S", 0.2311, 0.0094, 0.1375], ["Mo", 0.7321, 0.6771, 0.0755], ["S", 0.3981, 0.3438, 0.0124], ["S", 0.3982, 0.3431, 0.1377], ["Mo", 0.8984, 0.0104, 0.075], ["S", 0.5654, 0.6776, 0.0139], ["S", 0.5649, 0.6771, 0.1382], ["Mo", 0.7317, 0.1769, 0.0741], ["S", 0.3996, 0.8441, 0.0122], ["S", 0.3972, 0.843, 0.1376], ["Mo", 0.8978, 0.5097, 0.074], ["S", 0.5641, 0.1769, 0.012], ["S", 0.5646, 0.1764, 0.1367], ["Mo", 0.0648, 0.8437, 0.0745], ["S", 0.7309, 0.5109, 0.012], ["S", 0.7326, 0.5101, 0.1375], ["Mo", 0.0657, 0.3437, 0.0743], ["S", 0.7314, 0.0094, 0.0123], ["S", 0.7326, 0.0123, 0.1379], ["O", 0.3929, 0.7092, 0.6625], ["Y", 0.0804, 0.11, 0.3886], ["O", 0.3094, 0.4936, 0.5795], ["O", 0.0426, 0.2621, 0.3437], ["O", 0.7514, 0.7127, 0.3351], ["Y", 0.1611, 0.7846, 0.5367], ["Y", 0.3564, 0.3891, 0.755], ["O", 0.5981, 0.5286, 0.2653], ["O", 0.0074, 0.3243, 0.5542], ["Y", 0.8449, 0.7487, 0.5718], ["Ta", 0.7487, 0.8797, 0.3441], ["O", 0.668, 0.595, 0.4339], ["O", 0.9327, 0.8224, 0.8444], ["O", 0.2966, 0.0073, 0.4878], ["Y", 0.5158, 0.1047, 0.5364], ["O", 0.3399, 0.4396, 0.3036], ["O", 0.8297, 0.2538, 0.7524], ["O", 0.2059, 0.2052, 0.6101], ["O", 0.6194, 0.3982, 0.3605], ["Y", 0.1315, 0.072, 0.5361], ["O", 0.3044, 0.1896, 0.4015], ["N", 0.2074, 0.6748, 0.8896], ["Ta", 0.5231, 0.4595, 0.4798], ["N", 0.5739, 0.8323, 0.4839], ["N", 0.4027, 0.5268, 0.4402], ["O", 0.2737, 0.6585, 0.4979], ["O", 0.9686, 0.4803, 0.8002], ["N", 0.5022, 0.0953, 0.3717], ["Ta", 0.7681, 0.3928, 0.7721], ["O", 0.5044, 0.6072, 0.777], ["Ta", 0.6516, 0.2677, 0.4017], ["O", 0.8348, 0.6504, 0.6507], ["Y", 0.389, 0.0528, 0.7866], ["O", 0.57, 0.3106, 0.4651], ["Ta", 0.7746, 0.99, 0.6183], ["O", 0.2158, 0.4717, 0.8031], ["O", 0.6615, 0.9944, 0.6792], ["Y", 0.7998, 0.0391, 0.4894], ["O", 0.7489, 0.3262, 0.2477], ["O", 0.9752, 0.7129, 0.2563], ["N", 0.5992, 0.2731, 0.8128], ["O", 0.9447, 0.624, 0.3549], ["Y", 0.2277, 0.0493, 0.6651], ["N", 0.8123, 0.8499, 0.7411], ["N", 0.682, 0.9975, 0.3102], ["O", 0.8878, 0.5266, 0.4468], ["O", 0.721, 0.3079, 0.5848], ["O", 0.3774, 0.8894, 0.5697], ["Y", 0.2625, 0.7752, 0.7026], ["Y", 0.7769, 0.514, 0.2933], ["Y", 0.7724, 0.0322, 0.7583], ["O", 0.9329, 0.9873, 0.3039], ["Y", 0.8683, 0.4709, 0.64], ["O", 0.8962, 0.9813, 0.5555], ["Y", 0.71, 0.7274, 0.8246], ["Y", 0.4472, 0.7346, 0.5758], ["O", 0.6233, 0.8795, 0.8137], ["O", 0.7186, 0.1913, 0.4627], ["Y", 0.0809, 0.737, 0.8263], ["O", 0.9375, 0.1158, 0.6568], ["O", 0.036, 0.4047, 0.4473], ["O", 0.6946, 0.3505, 0.7003], ["O", 0.4687, 0.4691, 0.6799], ["Y", 0.849, 0.215, 0.285], ["Y", 0.3955, 0.6911, 0.8307], ["O", 0.104, 0.9025, 0.5958], ["N", 0.6773, 0.7891, 0.6143], ["O", 0.4346, 0.1703, 0.6039], ["N", 0.1504, 0.5667, 0.3427], ["N", 0.1315, 0.9139, 0.3808], ["O", 0.5328, 0.6388, 0.8861], ["Y", 0.1432, 0.7663, 0.3171], ["O", 0.9691, 0.5919, 0.5653], ["N", 0.8218, 0.3255, 0.3564], ["O", 0.0537, 0.1547, 0.4693], ["O", 0.3478, 0.3125, 0.5124], ["Y", 0.8736, 0.391, 0.5174], ["Ta", 0.9815, 0.4775, 0.3913], ["Y", 0.567, 0.6968, 0.6947], ["Ta", 0.0459, 0.3645, 0.7632], ["O", 0.5403, 0.769, 0.3654], ["O", 0.9962, 0.1779, 0.7924], ["O", 0.8401, 0.9444, 0.4092], ["Y", 0.4297, 0.3775, 0.6014], ["O", 0.1682, 0.3396, 0.7142], ["O", 0.0313, 0.4644, 0.69], ["O", 0.0526, 0.3653, 0.2449], ["Ta", 0.4921, 0.9245, 0.3399], ["Y", 0.1986, 0.4047, 0.5005], ["O", 0.2146, 0.9687, 0.8386], ["N", 0.8026, 0.5875, 0.7739], ["O", 0.2716, 0.156, 0.7516], ["Y", 0.8924, 0.7254, 0.4214], ["Y", 0.1088, 0.335, 0.6319], ["Ta", 0.8869, 0.7339, 0.7207], ["Y", 0.0665, 0.0119, 0.7966], ["Ta", 0.3103, 0.0272, 0.4119], ["N", 0.0841, 0.8396, 0.732], ["Y", 0.5257, 0.5377, 0.3552], ["Ta", 0.4191, 0.7161, 0.4447], ["O", 0.3027, 0.7976, 0.7855], ["O", 0.9898, 0.8219, 0.4966], ["O", 0.3655, 0.8709, 0.2859], ["Ta", 0.1659, 0.423, 0.305], ["Y", 0.583, 0.1426, 0.6595], ["O", 0.3536, 0.8341, 0.4], ["O", 0.6114, 0.5399, 0.5444], ["N", 0.3886, 0.0046, 0.6997], ["O", 0.6838, 0.0485, 0.5669], ["H", 0.5125, 0.4647, 0.2471], ["H", 0.7059, 0.3055, 0.2129], ["H", 0.9843, 0.7324, 0.2184], ["H", 0.9607, 0.9271, 0.2858], ["H", 0.5377, 0.6438, 0.9245], ["H", 0.5925, 0.2883, 0.8529], ["H", 0.1511, 0.5735, 0.9026], ["H", 0.2346, 0.7349, 0.9234]]}, "definitions": "The barrier for holes is the channel's valence edge less the insulator's, and that for electrons is the insulator's conduction edge less the channel's. By our own rule, the glass's valence edge passes over one filled level for every 20 anions, which in oxides usually puts it 0.2 to 0.7 eV under the highest, and with nitrogen can put it further. Its conduction edge passes over up to as many empty levels that are spread over fewer than ten atoms.", "run_times": ["r²SCAN and HSE06 on the channel in our DFT code, 2 runs (3 to 12 atoms): 8 to 30 s each on 16 vCPUs (AMD EPYC, Intel Xeon).", "melt, quench and vibrations of the glass with PET-MAD, 6 runs (95 atoms): 1,697 to 2,143 s each on 4 vCPUs (AMD EPYC).", "r²SCAN relaxation of the glass in our DFT code, 6 runs (95 atoms): 144 to 539 s each on 16 vCPUs (AMD EPYC, Intel Xeon).", "levels of the glass in our DFT code, once with HSE06 and twice with dielectric-dependent PBE0, 6 runs (95 atoms): 181 to 455 s each on 16 vCPUs (AMD EPYC, Intel Xeon).", "melt and quench of the film with PET-MAD, 16 runs (117 atoms): 1,217 to 2,464 s each on 4 vCPUs (AMD EPYC).", "relaxation of the sheet on the film with PET-MAD and D3, 16 runs (153 atoms): 369 to 781 s each on 4 vCPUs (AMD EPYC).", "r²SCAN+rVV10 relaxation of the stack in our DFT code, 15 runs (153 atoms): 61 to 150 s each on 16 vCPUs (AMD EPYC, Intel Xeon).", "r²SCAN+rVV10 relaxation of the stack in our DFT code, with no result as it stopped with an error, 2 runs: 111 to 113 s each on 16 vCPUs (AMD EPYC)."]}